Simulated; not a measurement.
{"formula": "TaS2", "space_group": "P6_3/mmc", "property": "a calculation that gave no result", "of": {"calculation": "magnetocrystalline anisotropy", "settings": {"functional": "r2SCAN", "self-consistent": false}}, "method": {"name": "magnetocrystalline anisotropy, for the crystal as relaxed in r²SCAN+rVV10", "program": "dft"}, "notes": ["The remaining notes are on the crystal's structure and ground state.", "The magnetic orders were compared without spin–orbit coupling, which is strong on Ta, and can change which is lowest."], "caution": "The crystal's structure or ground state is in some doubt; see the notes after the results.", "structure": {"cell": {"a": 3.326, "c": 13.351}, "sites": [["Ta", "2c", "1/3", "2/3", 0.25], ["S", "4e", 0, 0, 0.1334]], "relaxed_in": "r²SCAN+rVV10", "starting_structure": "a calculated one from the Materials Project"}, "ground_state": {"method": "r²SCAN+rVV10", "program": "dft", "energy_above_hull_meV_per_atom": 26, "magnetic_order": "ferromagnetic", "kind_of_order_is_decided_in_this_method": false}, "notes_on_the_results": {"notes": ["The anisotropy is not settled, since the spins' response to spin–orbit coupling could not be solved.", "The remaining notes are on the crystal's structure and ground state.", "The crystal's relaxation moved far from the starting structure.", "The crystal lies 26 meV per atom above another structure of this formula, a measured one (COD 9007815) in space group P6_3/mmc too but with its atoms arranged differently.", "The magnetic order is undecided, since the lowest states are too close to rank with confidence. DFT often gives a metal weak moments that the real one lacks, so this one's may not be real.", "Spin–orbit coupling takes the ground state's largest spin moment from 0.31 to 0.18 μB."]}, "run_times": {"this_calculation": ["r²SCAN single point with force-theorem magnetic anisotropy, stopped by an error (6 atoms, 363 k-points, spin-polarised): 9 s on 16 vCPUs (AMD EPYC)."]}}